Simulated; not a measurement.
{"formula": "Zr5FeBi3", "space_group": "P-62m", "property": "electric field gradients and quadrupole couplings", "method": {"name": "r²SCAN", "program": "dft", "known_error": "In our tests on 74 crystals, none a known magnet or with a U, 83 quadrupole couplings lay typically 10% from the measured ones, but small ones can be far off, and in four salts with nearly degenerate d orbitals Fe's Mössbauer splittings were mostly 1.6 to 3 times too large."}, "notes": ["The gradients are for atoms at rest. Vzz is the tensor's principal value of largest size. A coupling is the size of eQVzz/h, for the isotope's tabulated quadrupole moment Q (Stone, IAEA, INDC(NDS)-0833, 2021, and for Bi arXiv:2503.19488). A site's number counts its element's sites in the structure's order. The gradients are calculated with harder PAW data than usual, which can change the gradients at elements other than Bi by about a tenth.", "Spin–orbit coupling is left out, which can move the gradients at and beside Bi. In our tests it moved some heavy elements' by next to nothing, and Bi's in Bi₂Se₃ by over half.", "The gradients are those of the magnetic state, whose order, uneven filling of the orbitals or slight distortion can give a site a gradient or an asymmetry that the structure's symmetry forbids. Where it makes a site's atoms differ, the largest is given. An NQR line leaves out the hyperfine field of that order, which would split it.", "The remaining notes are on the crystal's structure and ground state.", "r²SCAN puts the magnetic metals Cr, Fe and Co too low in energy beside many of their compounds, so one that has been made can seem unstable, most of all where that element is among its competing phases.", "r²SCAN can give a metal moments that are too large, or that the real one lacks, and can choose the wrong order."], "caution": "Some of these results are doubtful; see the notes after them.", "structure": {"cell": {"a": 8.827, "c": 5.878}, "sites": [["Zr", "3f", 0.2423, 0, 0], ["Zr", "3g", 0.7287, 0, 0.5], ["Zr", "4h", "1/3", "2/3", 0.2527], ["Fe", "2e", 0, 0, 0.2748], ["Bi", "3f", 0.6053, 0, 0], ["Bi", "3g", 0.3776, 0, 0.5]], "relaxed_in": "r²SCAN", "starting_structure": "a guess, made by putting other elements into another crystal's structure, and relaxing or resizing it with learned potentials"}, "values": {"sites": {"Zr1": {"Vzz_1e21_V_per_m2": -3.55, "asymmetry": 0.71, "isotope": "91Zr", "quadrupole_coupling_size_MHz": 15.1, "highest_NQR_line_MHz": 4.19}, "Zr2": {"Vzz_1e21_V_per_m2": -4.36, "asymmetry": 0.11, "isotope": "91Zr", "quadrupole_coupling_size_MHz": 18.5, "highest_NQR_line_MHz": 5.55}, "Zr3": {"Vzz_1e21_V_per_m2": -1.88, "asymmetry": 0.0, "isotope": "91Zr", "quadrupole_coupling_size_MHz": 8.0, "highest_NQR_line_MHz": 2.4}, "Fe": {"Vzz_1e21_V_per_m2": -0.9, "asymmetry": 0.0}, "Bi1": {"Vzz_1e21_V_per_m2": -14.5, "asymmetry": 0.05, "Vzz_axis": "at right angles to c", "isotope": "209Bi", "quadrupole_coupling_size_MHz": 148, "highest_NQR_line_MHz": 24.7}, "Bi2": {"Vzz_1e21_V_per_m2": -16.7, "asymmetry": 0.49, "Vzz_axis": "at right angles to c", "isotope": "209Bi", "quadrupole_coupling_size_MHz": 171, "highest_NQR_line_MHz": 27.9}}}, "ground_state": {"method": "r²SCAN", "program": "dft", "energy_above_hull_meV_per_atom": 3, "magnetic_order": "antiferromagnetic"}, "notes_on_the_results": {"notes": ["By Löwdin's projections, Bi1's p orbital along the axis of Vzz holds 1.26 electrons, and the two across it 1.21 each on average; Bi2's p orbital along the axis of Vzz holds 1.24 electrons, and the two across it 1.20 each on average. These counts move charge from anions to cations, so they compare only between sites with like neighbours, and to about 0.03 electron. In our tests an imbalance of under 0.2 electron followed the gradient poorly.", "At Zr1, Zr2, Zr3 and Fe, a coarser mesh of k-points may change the gradient by up to a quarter, or by 0.04 × 10²¹ V/m² where it is small.", "The remaining notes are on the crystal's structure and ground state.", "The crystal's relaxation began in space group P6_3/mcm with 18 atoms in the primitive cell, and didn't keep that symmetry.", "Against the structure on which the magnetic orders were first compared, the lowest one's relaxation shifts atoms by up to 0.15 Å."]}, "run_times": {"this_property": ["r²SCAN single point with electric field gradients, 2 runs (36 atoms, spin-polarised, 800 eV cutoff): 7.1 min (100 k-points) and 14 min (180 k-points) on 16 vCPUs (Intel Xeon).", "r²SCAN single point (36 atoms, 240 k-points, spin-polarised): 7.4 min on 16 vCPUs (Intel Xeon).", "Together these used 7.5 vCPU-hours."]}}